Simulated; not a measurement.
{"film": "amorphous In₂O₃", "gas": "H₂", "method": "Plane-wave PAW DFT in VASP 6.6.1, at Γ, in fixed periodic cells with one neutral molecule or atom of the gas. The learned potential PET-MAD-S 1.6, with D3, proposed the sites and paths, and chose the optimiser's steps. Any structure here was then relaxed on r²SCAN+rVV10's own forces, with a cutoff of 400 eV and VASP's standard PAW datasets for most non-metals. Those settings also gave the vibrations, and leave multiple bonds such as N₂'s about 1% too long. Energies are single points at those structures, with more accurate datasets and a cutoff of 600 eV, in r²SCAN+rVV10, rev-vdW-DF2, PBE0-D3(BJ) and r²SCAN. The last lacks long-range dispersion, and any of them may prefer another site or path than the first's. Spin is assumed to be absent. Energies have no zero-point or thermal term, unless they say so.", "cells": "The film is modelled by 6 periodic cells, with no surface, which were chosen from 8 for a low energy and a wide gap. First the learned potential PET-MAD-S 1.6 quenched them from the melt at a median of about 60 K/ps, with springs to keep hot anions from pairing. r²SCAN, in an earlier build of our DFT code, then aged each by keeping whichever of over 100 local disturbances lowered it, and r²SCAN+rVV10 relaxed it to zero stress. This case tried 5 of them, with their atoms relaxed again in VASP.", "check_against_measurements": "This case has no verdict of its own. r²SCAN+rVV10's medians, with zero-point energy, were compared with measurements by marks that were set beforehand. Plain, melt-quenched amorphous SiO₂ passes, against silica glass. For He, Ne, H₂, O₂, Ar and N₂ the barriers to diffusion are off by 0.11 eV (14%) on average, and the permeabilities, at 200 to 1,000 °C, by a factor of 5. With Kr too, the permeabilities' activation energies are off by 0.16 eV (19%). Ar's barriers are too high, and O₂'s and N₂'s too low. SiO₂ of ordinary density that was built by bond switching is too open: its permeabilities are about 30 times too high, and their activation energies just miss their mark of 25%. A looser set of four barriers to diffusion, whose real films may differ from these cells, is off by 44%, and misses its mark of 35%. He's in amorphous ZrSiO₄ is within 1%, and water's is too low by under 10% in SiO₂ and by about a quarter in porous SiCOH, but H₂'s in hydrogenated carbon is six times too high. Against membranes that probably have pores or defects, with no mark, the activation energies of He and H₂ in SiC:H are six to eight times too high, and in the most methylated SiCOH, He's is about 20% too high and CO₂'s a third of the measured one. So a deposited film may pass a gas far more easily than these cells do.", "known_errors": "These are of the barrier to permeation in r²SCAN+rVV10, with percentages of the values' mean size. A case's cells scatter by 0.42 eV (37%) on average, as a standard deviation, so a median of five is itself rough. In cells of 22 films, nearly all of light elements, eight k-points or single points in a second code (our DFT code) each moved it by under 0.01 eV (under 1%) on average. Relaxing at the final settings moved it by 0.02 eV (1%), mostly through one cell that fell by a fifth. In the learned potential, eight copies of the cell with one molecule lowered it by 0.04 eV (3%) on average, and by up to 0.12 eV, in the 20 that converged. A harder search from another seed gave the same value, to 0.03 eV, in 24 of 28 cells, a lower one in two, a higher one in one, and no path in one. ", "film_alone": {"atoms_in_a_cell": {"In": 42, "O": 63}, "density_g_per_cm3": 7.03, "median_gap_at_Γ_eV": {"r²SCAN+rVV10": 1.13, "rev-vdW-DF2": 0.66, "PBE0-D3(BJ)": 2.84, "r²SCAN": 1.17}}, "definitions": "A cell's path is the lowest that was found on which the gas can go on without end, in any one direction, through the periodic film. A window is a narrow place between two voids, and a top is a maximum of the energy along a path. The barrier to permeation is the highest top's energy minus the free gas's, and is negative where the whole path lies below that. The barrier to diffusion is that top's energy minus the cell's lowest site's, for a gas that has come to equilibrium among the sites. The gas has to stay whole, with no new covalent bond, though it may bind to a metal's ion, and H₂O, NH₃, HF and H₂ to any cation. Nothing here includes pinholes, cracks, grain boundaries, pores wider than a cell or transport after a reaction, any of which can carry far more in a real film. The potential searched the windows, dropping any hop in which the gas reacts, and it alone shows that a path joins up. DFT converged those of its tops that could be the highest, and their rivals, and then relaxed to both sides of the highest. A ring is a loop of the film's bonds at that top. The gas is followed in straight lines from the top to the minima on both sides, and may cross the smallest ring well before or after the top, which counts only if that ring is still whole. A larger ring is also named if one was found around the gas at the top. A top's lowest vibration is taken for the one along the path, and is left out. The gas's vibrations are harmonic, with the film held. One whose force constant is negative or under 0.05 eV/Å² is listed as soft, and is raised to that wherever it's used. The film's strain energy is that of its atoms as they stand, with the gas taken away, minus the relaxed film's. Two of the film's atoms count as bonded up to 0.33 Å beyond their covalent radii's sum, but not a metal to a metal, Si or Ge, nor two cations that only share an edge. A bond is listed as broken or made only if their distance also changes by more than 0.5 Å.", "cells_with_a_value": 5, "doubts": ["Some of these results are doubtful; see the notes after them."], "median_barrier_to_permeation_eV": {"r²SCAN+rVV10": 2.04, "rev-vdW-DF2": 2.07, "PBE0-D3(BJ)": 1.89, "r²SCAN": 2.15}, "methods_with_dispersion_agree_on_that": {"on_the_sign": true, "spread_eV": 0.18, "as_a_percent_of_r²SCAN+rVV10's": 9}, "median_barrier_to_diffusion_eV": {"r²SCAN+rVV10": 1.86, "rev-vdW-DF2": 1.82, "PBE0-D3(BJ)": 1.81, "r²SCAN": 1.84}, "r²SCAN+rVV10's_medians_with_the_gas's_zero-point_energy_eV": {"permeation": 2.2, "diffusion": 1.9}, "rough_permeability": {"about": "By transition-state theory at each cell's highest top alone: (kT/h) × (q_top/q_gas) × exp(−E/kT) × L²/(3V) ÷ RT. E is the barrier to permeation with no zero-point energy, L the path's repeat and V the cell's volume. q_top is the partition function of the gas's vibrations there, less the lowest, and q_gas the free ideal gas's in a unit volume, both from the bottoms of their wells. Every method takes r²SCAN+rVV10's vibrations. For a dilute gas, the flux through a film is this times the difference in pressure, divided by the thickness. It leaves out other paths and tops, tunnelling, the film's own motion and any change in the film on heating. It's therefore uncertain by a power of ten at best, and by many where the barrier is high, the film is cold or the cells differ.", "median_log10_of_mol_per_m_s_Pa": {"25 °C": {"r²SCAN+rVV10": -50.0, "rev-vdW-DF2": -50.5, "PBE0-D3(BJ)": -47.2, "r²SCAN": -51.8}, "200 °C": {"r²SCAN+rVV10": -36.6, "rev-vdW-DF2": -36.9, "PBE0-D3(BJ)": -34.7, "r²SCAN": -37.7}, "400 °C": {"r²SCAN+rVV10": -29.8, "rev-vdW-DF2": -30.0, "PBE0-D3(BJ)": -28.4, "r²SCAN": -30.6}}, "r²SCAN+rVV10's_in_each_cell": {"25 °C": [-51.9, -57.0, -42.6, -50.0, -47.6], "200 °C": [-37.8, -41.1, -31.9, -36.6, -35.0], "400 °C": [-30.7, -33.0, -26.5, -29.8, -28.6]}}, "by_cell": {"cell 1": {"search": "The potential tried 77 windows and relaxed 105 hops among 64 sites, in 63,328 force calls. The path repeats after 11.4 Å. DFT was run at 2 of its 11 tops, and at 14 of rival paths.", "highest_top": {"energy_above_the_free_gas_eV": {"r²SCAN+rVV10": 2.12, "rev-vdW-DF2": 2.11, "PBE0-D3(BJ)": 2.1, "r²SCAN": 2.25}, "r²SCAN+rVV10": {"it_is": "a converged saddle", "zero-point_energy_above_the_free_gas's_eV": 0.2, "gas's_wavenumbers_per_cm": [610, 710, 1010, 1200, 4050], "gas's_bonds_Å": [0.755], "nearest_contacts_Å": "H···O 1.87, H···O 1.95, H···In 2.03, H···O 2.07, H···In 2.35, H···In 2.43", "gas's_Bader_charge": 0.02, "from_its_centre_to_the_untouched_film's_nearest_atom_Å": 1.84, "film's_largest_move_Å": "O 0.27", "film's_strain_energy_eV": 0.55, "film's_bonds_changed": "none", "gas's_atoms_from_its_centre_Å": "H 0.22 -0.15 0.27; H -0.22 0.15 -0.27", "film's_atoms_within_4_Å_of_that_centre": "O -0.82 -1.41 -1.11; In 0.70 1.70 0.94; O -0.66 0.05 2.01; O 1.22 1.29 -1.24; In 1.31 -0.82 -1.76; In -1.53 -1.68 0.99; O 2.21 0.28 1.59; O 2.01 -1.97 -0.21; O -1.69 1.57 -1.81; O -0.89 3.09 0.72; In -2.61 -0.35 -2.03; In 0.96 -0.85 3.08; O -3.24 -0.92 0.06; O 0.04 -2.76 2.07; In 0.11 2.02 -2.91; In -1.93 1.59 2.54; O 0.10 2.39 2.95; In -0.64 -3.48 -1.46; O 2.05 3.23 0.27; In 3.29 1.83 -0.84; O 1.08 -2.86 -2.55; O 1.19 -0.32 -3.80"}}, "barrier_to_diffusion_eV": {"r²SCAN+rVV10": 1.76, "rev-vdW-DF2": 1.64, "PBE0-D3(BJ)": 1.81, "r²SCAN": 1.77}, "the_step_across_that_top_in_r²SCAN+rVV10": {"gas's_move_Å": 3.0, "film's_largest_move_Å": 0.3, "smallest_ring_found_that_the_gas_passes_through": "In₃O₃", "top_above_the_minima_on_its_two_sides,_at_the_relaxations'_settings_eV": [0.66, 1.14]}}, "cell 2": {"search": "The potential tried 77 windows and relaxed 80 hops among 49 sites, in 54,063 force calls. The path repeats after 11.1 Å. DFT was run at 2 of its 6 tops, and at 2 of rival paths. It found a dip beside the highest, and so searched on beyond that.", "highest_top": {"energy_above_the_free_gas_eV": {"r²SCAN+rVV10": 2.4, "rev-vdW-DF2": 2.43, "PBE0-D3(BJ)": 2.32, "r²SCAN": 2.52}, "r²SCAN+rVV10": {"zero-point_energy_above_the_free_gas's_eV": 0.21, "gas's_wavenumbers_per_cm": [870, 930, 1130, 1290, 3530], "gas's_bonds_Å": [0.783], "nearest_contacts_Å": "H···O 1.71, H···O 1.79, H···In 1.95, H···O 2.15, H···O 2.15, H···In 2.21", "gas's_Bader_charge": 0.01, "from_its_centre_to_the_untouched_film's_nearest_atom_Å": 1.81, "film's_largest_move_Å": "In 0.27", "film's_strain_energy_eV": 0.55, "film's_bonds_changed": "none", "gas's_atoms_from_its_centre_Å": "H -0.36 0.14 -0.03; H 0.36 -0.14 0.03", "film's_atoms_within_4_Å_of_that_centre": "In 0.65 1.58 0.90; O -1.65 -0.51 -0.93; O 0.71 -1.84 -0.44; O 0.92 1.48 -1.28; In -1.00 -1.76 0.89; O -0.81 0.16 2.07; In -0.02 -0.01 -2.38; O 1.87 0.14 2.04; In 2.42 -1.40 0.72; O 3.29 0.34 -0.22; O -2.77 1.93 0.67; O -0.54 2.95 1.90; In -3.43 0.61 -0.75; In 0.53 0.08 3.72; O -0.31 -2.67 2.67; In -2.31 -2.18 -2.15; O -1.97 -3.30 -0.40; In -2.37 1.46 2.70; O 1.50 -1.47 -3.28; O -2.84 -1.97 1.80; O 2.20 2.90 1.44; O -1.06 1.80 -3.32; In 1.56 -3.16 -1.84"}}, "barrier_to_diffusion_eV": {"r²SCAN+rVV10": 1.86, "rev-vdW-DF2": 1.82, "PBE0-D3(BJ)": 1.79, "r²SCAN": 1.84}, "the_step_across_that_top_in_r²SCAN+rVV10": {"gas's_move_Å": 2.8, "film's_largest_move_Å": 0.4, "smallest_ring_found_that_the_gas_passes_through": "In₃O₃", "top_above_the_minima_on_its_two_sides,_at_the_relaxations'_settings_eV": [1.78, 0.01]}}, "cell 3": {"search": "The potential tried 71 windows and relaxed 60 hops among 51 sites, in 34,478 force calls. The path repeats after 11.0 Å. DFT was run at 4 of its 13 tops, and at 0 of rival paths.", "highest_top": {"energy_above_the_free_gas_eV": {"r²SCAN+rVV10": 1.59, "rev-vdW-DF2": 1.66, "PBE0-D3(BJ)": 1.5, "r²SCAN": 1.71}, "r²SCAN+rVV10": {"it_is": "a converged saddle", "zero-point_energy_above_the_free_gas's_eV": 0.17, "gas's_wavenumbers_per_cm": [520, 750, 870, 1000, 4080], "gas's_bonds_Å": [0.756], "nearest_contacts_Å": "H···O 1.89, H···O 1.99, H···O 2.13, H···O 2.25, H···In 2.26, H···In 2.30", "gas's_Bader_charge": -0.03, "from_its_centre_to_the_untouched_film's_nearest_atom_Å": 1.81, "film's_largest_move_Å": "O 0.70", "film's_strain_energy_eV": 0.7, "film's_bonds_changed": {"broken": {"In–O": 2}, "made": {"In–O": 1}}, "gas's_atoms_from_its_centre_Å": "H 0.00 0.38 0.04; H 0.00 -0.38 -0.04", "film's_atoms_within_4_Å_of_that_centre": "O 1.36 -1.58 -0.57; In 1.48 0.18 -1.71; O -0.77 1.67 1.35; In -2.24 0.65 0.02; O 0.30 1.87 -1.44; O -1.72 -0.81 1.52; In -0.05 -0.01 2.46; O -1.55 -1.74 -0.95; O 2.38 1.41 0.23; In -0.10 -2.85 0.32; In 0.76 2.83 0.47; O 0.37 -2.15 2.35; O -2.51 1.25 -1.94; O 0.46 -0.93 -3.26; O 1.82 0.74 2.99; In -0.84 -2.56 -2.72; In 3.40 0.30 1.76; In -0.96 2.58 -2.89"}}, "barrier_to_diffusion_eV": {"r²SCAN+rVV10": 1.01, "rev-vdW-DF2": 1.02, "PBE0-D3(BJ)": 0.96, "r²SCAN": 1.0}, "the_step_across_that_top_in_r²SCAN+rVV10": {"gas's_move_Å": 2.7, "film's_largest_move_Å": 1.1, "smallest_ring_found_that_the_gas_passes_through": "In₄O₄", "top_above_the_minima_on_its_two_sides,_at_the_relaxations'_settings_eV": [0.45, 0.48]}}, "cell 4": {"search": "The potential tried 71 windows and relaxed 49 hops among 38 sites, in 38,657 force calls. The path repeats after 11.1 Å. DFT was run at 5 of its 13 tops, and at 0 of rival paths.", "highest_top": {"energy_above_the_free_gas_eV": {"r²SCAN+rVV10": 2.04, "rev-vdW-DF2": 2.07, "PBE0-D3(BJ)": 1.85, "r²SCAN": 2.15}, "r²SCAN+rVV10": {"it_is": "a converged saddle", "zero-point_energy_above_the_free_gas's_eV": 0.16, "gas's_wavenumbers_per_cm": [490, 790, 880, 1010, 3760], "gas's_bonds_Å": [0.766], "nearest_contacts_Å": "H···O 1.67, H···O 1.82, H···O 2.09, H···In 2.23, H···O 2.27, H···In 2.35", "gas's_Bader_charge": -0.02, "from_its_centre_to_the_untouched_film's_nearest_atom_Å": 1.74, "film's_largest_move_Å": "In 1.01", "film's_strain_energy_eV": 0.9, "part_of_that_which_stays_once_the_film_is_relaxed_without_the_gas_eV": 0.45, "film's_bonds_changed": {"broken": {"In–O": 3}, "made": {"In–O": 2}}, "gas's_atoms_from_its_centre_Å": "H 0.22 0.04 -0.31; H -0.22 -0.04 0.31", "film's_atoms_within_4_Å_of_that_centre": "O -0.70 -0.31 1.88; O 0.66 0.92 -1.85; O -2.11 0.22 -0.91; O 2.20 -0.65 -0.31; In 1.34 -1.32 1.52; In -0.63 -0.70 -2.23; In 2.20 1.39 -0.41; In -2.46 -1.12 0.78; O 1.90 1.19 1.72; In -2.34 2.09 0.24; In 0.26 1.60 2.93; O 0.48 -2.47 -2.25; O -0.91 2.89 1.69; O -1.74 -3.02 -0.10; In 0.03 2.74 -2.38; In 2.54 -2.25 -1.54; O 1.35 3.42 -0.76; O 0.01 -2.90 2.48; O -3.42 0.82 1.51; O -1.45 3.40 -1.08; O 2.66 -2.89 0.70"}}, "barrier_to_diffusion_eV": {"r²SCAN+rVV10": 2.13, "rev-vdW-DF2": 2.09, "PBE0-D3(BJ)": 1.95, "r²SCAN": 2.1}, "the_step_across_that_top_in_r²SCAN+rVV10": {"gas's_move_Å": 3.1, "film's_largest_move_Å": 0.6, "smallest_ring_found_that_the_gas_passes_through": "In₄O₄", "top_above_the_minima_on_its_two_sides,_at_the_relaxations'_settings_eV": [0.77, 0.92]}}, "cell 5": {"search": "The potential tried 74 windows and relaxed 53 hops among 35 sites, in 39,128 force calls. The path repeats after 11.4 Å. DFT was run at 4 of its 8 tops, and at 12 of rival paths.", "highest_top": {"energy_above_the_free_gas_eV": {"r²SCAN+rVV10": 1.92, "rev-vdW-DF2": 1.91, "PBE0-D3(BJ)": 1.89, "r²SCAN": 2.04}, "r²SCAN+rVV10": {"it_is": "a converged saddle", "zero-point_energy_above_the_free_gas's_eV": 0.15, "gas's_wavenumbers_per_cm": [460, 540, 750, 1130, 3950], "gas's_bonds_Å": [0.759], "nearest_contacts_Å": "H···O 1.79, H···O 1.81, H···In 2.17, H···In 2.24, H···O 2.30, H···O 2.48", "gas's_Bader_charge": -0.04, "from_its_centre_to_the_untouched_film's_nearest_atom_Å": 1.42, "film's_largest_move_Å": "O 0.68", "film's_strain_energy_eV": 0.71, "film's_bonds_changed": "none", "gas's_atoms_from_its_centre_Å": "H 0.22 -0.25 -0.17; H -0.22 0.25 0.17", "film's_atoms_within_4_Å_of_that_centre": "O 1.24 -1.50 0.62; O -1.87 1.01 0.13; In -0.50 1.99 -1.10; In 2.43 0.09 -0.26; In -2.17 -0.74 -1.03; O -0.41 -1.34 -2.10; O 1.38 2.11 -0.24; In -0.27 -2.21 1.92; In -1.51 1.57 2.13; O -1.45 -0.48 2.68; In 0.67 -2.85 -1.04; O -2.16 -2.19 0.61; O 2.26 -0.28 -2.27; O 0.41 1.78 2.86; O 0.04 1.76 -3.06; O 3.10 0.66 1.72; In 0.75 -0.10 -3.70; In 1.98 2.64 1.91; O -2.96 0.71 -2.35"}}, "barrier_to_diffusion_eV": {"r²SCAN+rVV10": 1.93, "rev-vdW-DF2": 1.83, "PBE0-D3(BJ)": 1.93, "r²SCAN": 1.93}, "the_step_across_that_top_in_r²SCAN+rVV10": {"gas's_move_Å": 3.8, "film's_largest_move_Å": 0.3, "smallest_ring_found_that_the_gas_passes_through": "In₄O₄", "top_above_the_minima_on_its_two_sides,_at_the_relaxations'_settings_eV": [0.45, 1.3]}}}, "notes_on_the_results": {"doubts": ["The gas broke up or bonded to the film in 204 of the learned potential's 1454 relaxations to a site, and in r²SCAN+rVV10's runs at 18 of 60 sites and tops. Those runs are left out. Many starts force it into tight places, so that share isn't a likelihood. Such a reaction could hold it more tightly, or carry it through in another form. A path also has to go round any hop in which it reacts, which can make the barrier far higher.", "The search in cell 1 stopped at its limit, so a lower path is more likely to have been missed there.", "In r²SCAN+rVV10 the gas stops in a dip beside cell 2's highest top, and the top beyond that dip wasn't found, so the value is only a lower bound for that path."]}, "run_times": ["r²SCAN+rVV10 relaxation and vibrations of the free gas, in VASP (2 atoms): 198 s on 16 vCPUs (AMD EPYC).", "single points in r²SCAN+rVV10, then rev-vdW-DF2, then r²SCAN, then PBE0-D3(BJ), in VASP, 16 runs (2 to 107 atoms): 162 to 11,876 s each on 16 vCPUs (AMD EPYC, Intel Xeon).", "r²SCAN+rVV10 relaxation of the film alone, in VASP, 8 runs (105 atoms): 476 to 4,022 s each on 16 vCPUs (AMD EPYC, Intel Xeon).", "the search for sites and paths with the learned potential PET-MAD-S 1.6, 5 runs (107 atoms): 4,521 to 10,352 s each on 16 vCPUs (AMD EPYC, Intel Xeon).", "r²SCAN+rVV10 relaxation of the gas at a site, in VASP, 15 runs (107 atoms): 446 to 1,870 s each on 16 vCPUs (AMD EPYC, Intel Xeon).", "r²SCAN+rVV10 search for the saddle at a top, in VASP, 45 runs (107 atoms): 900 to 6,649 s each on 16 vCPUs (AMD EPYC, Intel Xeon).", "r²SCAN+rVV10 relaxations from both sides of the highest top, in VASP, 5 runs (107 atoms): 3,776 to 5,512 s each on 16 vCPUs (AMD EPYC, Intel Xeon).", "single points in r²SCAN+rVV10, in VASP, 10 runs (105 atoms): 752 to 6,051 s each on 16 vCPUs (AMD EPYC, Intel Xeon).", "r²SCAN+rVV10 vibrations of the gas in the held film, in VASP, 10 runs (107 atoms): 1,177 to 3,582 s each on 16 vCPUs (AMD EPYC, Intel Xeon).", "a search for the saddle at a top, in VASP, with no result as it passed its time limit: 28,804 s on 16 vCPUs (Intel Xeon).", "r²SCAN+rVV10 search for the saddle at a top, in VASP (107 atoms): 2,125 s on 32 vCPUs (AMD EPYC)."]}